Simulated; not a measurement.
{"formula": "LaAuSn", "space_group": "P6_3/mmc", "property": "plasma frequency and Fermi velocity", "method": {"name": "r²SCAN", "program": "The DFT code and BoltzTraP2 26.3.1", "known_error": "In our tests on 28 metals, its plasma frequencies missed the measured ones by 13% in the median and were mostly too high, most of all in the magnets Fe and FeSn, at 1.7 and 2.6 times the measured."}, "notes": ["BoltzTraP2 interpolated the bands from 264 irreducible k-points. The sums over the Fermi surface are at 300 K, without spin–orbit coupling. The plasma frequency is Drude's, unscreened. All electrons are taken to have one mean free path λ, which isn't calculated. Correlations that make electrons heavier are left out."], "values": {"plasma_frequency_eV": 1.65, "rms_fermi_velocity_1e5_m_per_s": 3.67, "resistivity_times_mean_free_path_1e-16_ohm_m2": 87.5, "lowest_plasma_frequency_eV": 0.86, "highest_plasma_frequency_eV": 1.93, "resistivity_times_mean_free_path_along_best_axis_1e-16_ohm_m2": 67.0, "resistivity_times_mean_free_path_along_worst_axis_1e-16_ohm_m2": 227}, "structure": {"cell": {"a": 4.716, "c": 8.384}, "sites": [["La", "2a", 0, 0, 0], ["Au", "2c", "1/3", "2/3", 0.25], ["Sn", "2d", "1/3", "2/3", 0.75]], "relaxed_in": "r²SCAN", "starting_structure": "a calculated one from the Open Quantum Materials Database"}, "ground_state": {"method": "r²SCAN", "program": "dft", "energy_above_hull_meV_per_atom": 18, "magnetic_order": "none"}, "notes_on_the_results": {"notes": ["The plasma frequency is 1.93 eV in the ab plane and 0.86 along c, with a root mean square of 1.65. On their own k-mesh, these sums have 0.21 states per eV and atom at the Fermi level.", "The resistivity times λ is 67.0 × 10⁻¹⁶ Ω m² in the ab plane and 227 along c, with a harmonic mean of 87.5.", "The remaining notes are on the crystal's structure and ground state.", "The crystal lies 18 meV per atom above another structure of this formula, one from the Materials Project in space group P6_3mc."]}, "run_times": {"this_property": ["r²SCAN single point with band energies, 2 runs (6 atoms, 405 k-points): 35 s (bands at 56 k-points) and 38 s (bands at 120 k-points) on 4 vCPUs (Intel Xeon).", "r²SCAN single point with band energies, 3 runs (6 atoms, 405 k-points): from 10 s (bands at 264 k-points) to 28 s (bands at 320 k-points) on 16 vCPUs (Intel Xeon), summing to 52 s.", "BoltzTraP2, band interpolation and Boltzmann transport, 3 runs (6 atoms, 6 bands): from 4 s (56 irreducible k-points) to 6 s (120 irreducible k-points) on 4 vCPUs (AMD EPYC), summing to 15 s.", "Together these used 20 vCPU-minutes."]}}